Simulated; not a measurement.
{"formula": "VRhGe", "space_group": "P4/nmm", "property": "magnetic ordering temperature, exchange couplings and magnons", "method": {"name": "r²SCAN linear response, with a classical Monte Carlo", "program": "The DFT code and UppASD 6.0.2"}, "notes": ["The spins are turned slightly, with all the electrons free to relax, and the energy is mapped on E = −Σ J e·e over pairs of unit vectors, so a positive J favours parallel spins.", "The model leaves out anisotropy, which can hold a collinear order against a small gain.", "The Curie–Weiss temperature is much rougher than an ordering temperature, and can have the wrong sign where couplings compete.", "A coupling's neighbours are the number of such pairs that an atom of its first site has, on average."], "caution": "Some of these results are doubtful; see the notes after them.", "structure": {"origin_choice": 2, "cell": {"a": 3.585, "c": 6.613}, "sites": [["V", "2a", 0.75, 0.25, 0], ["Rh", "2c", 0.25, 0.25, 0.3441], ["Ge", "2c", 0.25, 0.25, 0.7105]], "relaxed_in": "r²SCAN", "starting_structure": "a calculated one from the Alexandria database"}, "values": {"neel_temperature_K": 762, "mean_field_temperature_K": 1410, "curie_weiss_temperature_K": -1370, "model_keeps_the_order": false, "magnon_bandwidth_meV": null, "mean_spins_with_what_they_induce_μB": {"V": 1.18}, "chief_couplings": [{"pair": "V–V", "distance_Å": 2.53, "neighbours": 4, "spins": "opposed", "J_meV": -87.5}, {"pair": "V–V", "distance_Å": 3.58, "neighbours": 4, "spins": "parallel", "J_meV": -15.6}, {"pair": "V–V", "distance_Å": 5.07, "neighbours": 4, "spins": "parallel", "J_meV": 15.2}, {"pair": "V–V", "distance_Å": 7.52, "neighbours": 8, "spins": "parallel", "J_meV": 1.9}, {"pair": "V–V", "distance_Å": 7.6, "neighbours": 4, "spins": "opposed", "J_meV": -4.6}]}, "ground_state": {"method": "r²SCAN", "program": "dft", "energy_above_hull_meV_per_atom": 36, "magnetic_order": "antiferromagnetic"}, "notes_on_the_results": {"notes": ["The state that began with all its spins parallel has lost its moments, and lies 72 meV per spin above this order in r²SCAN, which is far less than parallel spins do in the model. So its spins don't follow the model, and none of these values can be relied on.", "In this calculation it is a metal.", "All of one atom's couplings add up to: V +364 meV. In such a sum each counts as positive where it favours this order. The model fades them out between 12 and 24 Å, and each sum is of the faded ones, though the chief couplings are given whole. In the model, parallel spins lie 359 meV per spin above this order, with the structure held.", "Cooled in UppASD, the model ends in another collinear order, 0.34 meV per spin below this order. That gain is 0.2% of the cooled state's energy. In that state the V–V pairs at 7.08 Å that are opposed in this order have a mean cosine of +1.00, and the V–V pairs at 7.52 Å that are parallel in this order have a mean cosine of −1.00.", "In a classical Monte Carlo (UppASD) the cooled state orders at 762 K, against 1410 K in mean field. That state isn't the collinear order that was calculated, but is nearly level with it and has no net moment either, so its temperatures are taken for the crystal's. In one direction its order has next to no stiffness, since its layers or chains are hardly coupled or since couplings cancel, and a lone layer or chain of such spins never quite orders. So the Monte Carlo's figure is only an estimate: the temperature at which the order spreads across the finite sample that was simulated, or across one of its layers. Whether and where the real crystal orders would depend on its anisotropy and on quantum fluctuations, which are left out.", "The response is on a k-mesh of 1,000 points, with a smearing of 0.1 eV.", "Moments this small change their size as they turn, which the model leaves out, so the temperatures may be wrong by a factor of two or more.", "A metal's distant couplings converge slowly. In our test on 142 metals of up to 16 atoms, by the force theorem, a k-mesh 1.5 times as fine, with the couplings faded out by 36 Å, changed the mean-field temperature by a median 1%. It changed those stiffnesses and magnon speeds that we would give as values by a median 3%, and one in ten by over 14%, and it reversed the order's stability against small turns in 9 of the metals.", "The remaining notes are on the crystal's structure and ground state.", "The crystal lies 36 meV per atom above another structure of this formula, one built by analogy with a form of TaRhGe, in space group Pnma.", "Only some starts reach its moments, and DFT often gives such a metal moments that the real one lacks, so this one's may not be real."]}, "run_times": {"this_property": ["r²SCAN single point (6 atoms, 192 k-points, spin-polarised, light settings): 17 s on 4 vCPUs (Intel Xeon).", "r²SCAN single point with exchange couplings (6 atoms, 1,000 k-points, spin-polarised): 2.7 min on 8 vCPUs (Intel Xeon).", "UppASD, classical Heisenberg Monte Carlo temperature scan with the model's ground state and spin waves (2 spins and 1,370 couplings per cell, supercells of some thousands of spins): 20 min on 4 vCPUs (Intel Xeon).", "Together these used 1.7 vCPU-hours."]}}